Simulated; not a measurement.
{"formula": "Sr2Ni4Sn3Sb", "space_group": "P-4m2", "property": "relaxed structure and formation energy", "method": {"name": "r²SCAN", "program": "dft", "known_error": "On alloys and other crystals with few anions or none in our tests, it missed measured formation enthalpies by 0.05 eV per atom and volumes by 1.5% on average. Its competing phases and elements may have used any of our builds. Put on one zero, their energies agreed within 0.13 meV per atom in nine of ten, but about one magnetic run in fifty ended in another state."}, "notes": ["A learned potential took the relaxation's first steps, and DFT finished it. No distortion of lower symmetry was looked for, except any that an order of spins or orbitals brings, so the crystal may be unstable against one.", "The values with spin–orbit coupling rest on a further run, with no atom moved. All the others leave it out.", "The hull is built from a list of measured and predicted phases of these elements, in the same method. Most of those were relaxed by a learned potential and then loosely by DFT, which in a few left the potential's cell as it was.", "In our tests the cohesive energies of 22 transition metals missed by 0.4 eV per atom on average, and a compound carries its elements' errors in proportion.", "The states at the Fermi level are averaged over about 0.1 eV.", "A label such as Ni1 counts that element's sites, in the structure's order.", "Our list of phases has no other structure of this formula, so none was compared.", "r²SCAN puts grey tin, the reference for Sn, about 0.1 eV per atom too far below white tin, the metal (against the real difference in Mehl et al., arXiv:2010.07168). So a metal's formation energy can be about 0.1 eV too high for each Sn atom, as our fit to measured intermetallics also finds, with a wide scatter. That changes its energy above the hull only where elemental Sn is a competing phase."], "values": {"formation_energy_eV_per_atom": -0.429, "energy_above_hull_meV_per_atom": 100, "cohesive_energy_eV_per_atom": 3.88, "band_gap_eV": 0.0, "states_at_fermi_level_per_eV_per_atom": 0.56, "unenhanced_sommerfeld_coefficient_mJ_per_K2_per_mol_of_atoms": 1.31, "density_g_per_cm3": 7.1, "volume_Å3_per_atom": 20.77, "magnetic_order": "none", "formation_energy_with_spin_orbit_eV_per_atom": -0.428, "band_gap_with_spin_orbit_eV": 0.0, "states_at_fermi_level_with_spin_orbit_per_eV_per_atom": 0.56, "dimensions_of_bonding": 3, "is_polar": false, "nearest_neighbours_Å": {"Ni–Sn": 2.56, "Ni–Sb": 2.59, "Sr–Ni": 3.36}, "neighbours": {"Sr": "8 Ni (4 at 3.36 and 4 at 3.46 Å), 6 Sn (4 at 3.43 and 2 at 3.46 Å) and 2 Sb at 3.46 Å [1 more Sn at 3.70 Å]", "Ni1 and Ni2": "4 Sn at 2.56 Å, 4 Ni at 3.19 Å and 4 Sr at 3.36 Å", "Ni3": "3 Sn (2 at 2.59 and 1 at 2.62 Å), 2 Sb at 2.59 Å and 4 Sr at 3.46 Å", "Sn1": "4 Ni at 2.59 Å, 4 Sb at 3.19 Å and 4 Sr at 3.46 Å [distorted cuboctahedron]", "Sn2": "5 Ni (4 at 2.56 and 1 at 2.62 Å) and 4 Sr at 3.43 Å [1 more Sr at 3.70 Å]", "Sb": "4 Ni at 2.59 Å, 4 Sn at 3.19 Å and 4 Sr at 3.46 Å [distorted cuboctahedron]"}, "lowest_mixture_of_other_formulas": [{"formula": "Ni3Sn2", "space_group": "Pnma", "share_of_atoms": 0.625, "formation_energy_eV_per_atom": -0.215, "structure_is_from": "the Materials Project"}, {"formula": "Sr3Sb2", "space_group": "Pnma", "share_of_atoms": 0.25, "formation_energy_eV_per_atom": -1.26, "structure_is_by_analogy": true}, {"formula": "SrSn", "space_group": "Cmcm", "share_of_atoms": 0.1, "formation_energy_eV_per_atom": -0.795, "structure_is_from": "the Materials Project"}, {"formula": "Ni", "share_of_atoms": 0.025}], "energy_above_that_mixture_meV_per_atom": 100}, "structure": {"cell": {"a": 4.509, "c": 10.216}, "sites": [["Sr", "2g", 0, 0.5, 0.2436], ["Ni", "1a", 0, 0, 0], ["Ni", "1b", 0.5, 0.5, 0], ["Ni", "2g", 0, 0.5, 0.6246], ["Sn", "1c", 0.5, 0.5, 0.5], ["Sn", "2g", 0, 0.5, 0.8811], ["Sb", "1d", 0, 0, 0.5]], "relaxed_in": "r²SCAN", "before_relaxation": {"source": "a calculated one from the Alexandria database", "space_group": "P-4m2", "cell": {"a": 4.535, "c": 10.367}, "sites": [["Sr", "2g", 0, 0.5, 0.2428], ["Ni", "1a", 0, 0, 0], ["Ni", "1b", 0.5, 0.5, 0], ["Ni", "2g", 0, 0.5, 0.6272], ["Sn", "1c", 0.5, 0.5, 0.5], ["Sn", "2g", 0, 0.5, 0.8806], ["Sb", "1d", 0, 0, 0.5]]}}, "notes_on_the_results": {"notes": ["The formation energy is relative to fcc Sr (ferromagnetic in r²SCAN, unlike the real metal; the moments lower that metal by about 8 meV per Sr atom), ferromagnetic fcc Ni, grey Sn and rhombohedral Sb.", "No lower state came from starting with parallel or opposed spins."]}, "run_times": {"relaxation_and_ground_state": ["The learned potential PET-OMat, first guess at the structure, which DFT may not use (10 atoms): 9 s on 4 vCPUs (Intel Xeon).", "r²SCAN single point, 12 runs (10 atoms): from 15 s (192 k-points, light settings) to 48 s (192 k-points, spin-polarised, light settings) on 4 vCPUs (Intel Xeon), summing to 6.2 min.", "r²SCAN single point, 2 runs (20 atoms, spin-polarised, light settings): 23 s (98 k-points) and 44 s (128 k-points) on 16 vCPUs (Intel Xeon).", "r²SCAN relaxation (10 atoms, 192 k-points, 5 steps): 12 s on 16 vCPUs (Intel Xeon).", "r²SCAN single point with band energies (10 atoms, 216 k-points, bands at 121 k-points): 11 s on 16 vCPUs (AMD EPYC).", "r²SCAN single point with density of states (10 atoms, 147 k-points, 1,176-point k-mesh for the density of states): 15 s on 16 vCPUs (Intel Xeon).", "r²SCAN+SOC single point with density of states (10 atoms, 147 k-points, 1,176-point k-mesh for the density of states): 37 s on 16 vCPUs (AMD EPYC).", "Together these used 63 vCPU-minutes."]}}